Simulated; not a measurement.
{"material": "amorphous Al₆₁B₃₉ oxide", "family": "silicate glasses and oxynitrides", "design": {"base": "Al", "second": "B", "second_percent": 39, "third": null, "third_percent": 0, "fourth": null, "fourth_percent": 0, "nitrogen": 0}, "nominal_atomic_percent": {"Al": 24.4, "B": 15.6, "O": 60.0}, "method": "One cell of this glass, which learned potentials quenched from the melt and DFT then relaxed. One cell's values scatter about the glass's. Springs kept the hot anions from pairing. So fast a quench leaves more disorder than a real glass has, and the composition may really crystallise or unmix. VASP then calculated the cells in r²SCAN+rVV10 at one k-point, without spin. A learned potential proposes how the ions follow a strain or a field, and directions in which it slides are pinned. That can leave one cell's modulus a fifth too high. The moduli are Voigt's averages, an upper bound. Neighbours are counted within 1.32 times the cation's usual distance to its three nearest anions, and their means are over the cations. The mean bond length averages each kind of bond's median. The formation energy is from the elements' crystals and molecules, with no correction. The electrons' responses are plain r²SCAN's. The spectrum is of independent electrons on a finer mesh, with the empty bands raised by HSE06's shift. Tauc's line is fitted where α is 30,000 to 200,000 per cm, and no gap is given where it ends well below the cells' lowest transitions. The index is at 633 nm, from ε∞ in a finite field, with that spectrum's dispersion.", "check_against_measurements": {"summary": "Against measurements on dense films and bulk glasses of oxides and oxynitrides, this method's mean error, and its root-mean-square error in a change, were: density 1% low and 5% (45 cases); Young's modulus 18% low and 21% (29 cases); index 1% high and 3% (34 cases); dielectric constant κ 3% low and 37% (76 cases); Tauc gap 13% low and 23% (31 cases, and 1 with no value). Over amorphous materials of all sorts, they were 1% high and 2% for 50 bond lengths, and 1% high and 13% for 53 coordination numbers. No formation energy or thermal conductivity was compared.", "properties": {"density": {"bar": "met", "least_change_taken_as_resolved": "12%"}, "Young's modulus": {"bar": "missed, with an error in a change of 21% (23% among films), against a bar of 11% and 64% for predicting no change", "least_change_taken_as_resolved": "26%"}, "refractive index": {"bar": "missed, with an error in a change of 4.1% among films, against a bar of 3.5% and 19% for predicting no change", "least_change_taken_as_resolved": "7%"}, "dielectric constant κ": {"bar": "missed, with an error in a change of 37% (45% among films), against a bar of 15% and 90% for predicting no change", "least_change_taken_as_resolved": "45%"}, "Tauc gap": {"bar": "missed, with an error in a change of 23%, against a bar of 9% and 39% for predicting no change", "least_change_taken_as_resolved": "26%"}, "mean bond length": {"bar": "missed, with an error in a change of 2.7% among films, against a bar of 2% and 22% for predicting no change", "least_change_taken_as_resolved": "4%"}, "mean coordination number": {"bar": "missed, with an error in a change of 13% (15% among films), against a bar of 10% and 69% for predicting no change", "least_change_taken_as_resolved": "17%"}}}, "atoms_in_the_cell": {"Al": 24, "B": 16, "O": 60}, "density_g_per_cm3": 2.62, "youngs_modulus_gpa": 101.252, "mean_coordination": 3.975, "mean_bond_length_angstrom": 1.677, "formation_energy_ev_per_atom": -2.926, "static_dielectric_constant": 5.977, "refractive_index": 1.59, "tauc_gap_ev": 6.49, "bulk_modulus_gpa": 68.447, "shear_modulus_gpa": 40.389, "electronic_dielectric_constant": 2.496, "hse06_gap_between_levels_at_gamma_ev": 6.012, "failures": [], "structure_from_the_learned_potential": {"cubic_cell_side_angstrom": 10.443, "positions_angstrom": {"Al": [[5.401, 1.943, 8.473], [9.241, 6.144, 3.429], [3.211, 9.367, 9.115], [0.303, 2.656, 6.899], [1.967, 10.331, 6.149], [3.896, 3.964, 9.098], [9.6, 4.051, 9.142], [6.658, 5.132, 8.171], [3.379, 2.661, 6.242], [0.358, 7.056, 0.345], [0.663, 1.416, 1.715], [5.834, 10.19, 2.847], [8.836, 3.177, 4.289], [4.364, 7.909, 3.651], [5.97, 2.712, 4.915], [9.545, 0.156, 5.441], [2.69, 6.138, 1.985], [7.019, 6.692, 5.279], [1.791, 5.147, 7.059], [4.623, 5.456, 5.674], [9.466, 5.078, 6.595], [0.854, 8.811, 3.31], [7.161, 9.737, 9.341], [0.394, 7.69, 5.591]], "B": [[2.828, 6.538, 9.473], [8.43, 8.645, 6.94], [6.421, 7.23, 10.249], [6.808, 7.439, 2.325], [10.416, 1.29, 9.4], [6.294, 2.616, 1.001], [1.564, 9.45, 1.175], [4.303, 0.49, 4.58], [9.427, 5.194, 0.616], [8.952, 0.375, 3.179], [8.022, 0.797, 1.339], [4.914, 0.686, 0.238], [4.598, 4.393, 1.283], [7.044, 0.937, 6.949], [0.688, 4.038, 2.858], [9.828, 9.175, 8.982]], "O": [[2.241, 9.589, 0.086], [8.029, 0.342, 6.321], [6.134, 8.486, 9.834], [2.596, 9.886, 7.62], [7.381, 8.051, 6.401], [5.639, 3.764, 8.619], [2.794, 5.313, 8.705], [8.38, 4.818, 8.018], [0.673, 1.727, 0.015], [7.898, 0.105, 0.182], [6.18, 1.939, 6.54], [2.81, 7.617, 2.956], [9.664, 8.855, 6.305], [9.756, 9.797, 3.805], [3.332, 0.999, 5.425], [7.581, 6.989, 3.378], [9.512, 3.406, 5.892], [7.59, 10.414, 2.691], [3.725, 3.911, 0.353], [6.181, 5.564, 6.532], [1.844, 3.383, 6.259], [10.325, 10.416, 9.037], [3.707, 2.489, 7.993], [0.381, 4.268, 7.843], [8.634, 5.889, 5.232], [0.521, 0.955, 6.207], [7.364, 2.039, 1.526], [8.786, 4.049, 0.349], [2.163, 6.551, 0.284], [9.84, 2.236, 8.549], [6.649, 0.61, 8.243], [5.591, 1.912, 10.381], [1.482, 5.059, 2.546], [10.347, 8.068, 9.443], [8.493, 9.016, 8.333], [4.893, 0.228, 1.476], [0.073, 7.283, 3.916], [6.248, 6.162, 9.469], [3.406, 7.61, 8.982], [5.8, 3.753, 1.512], [3.057, 5.84, 6.128], [4.304, 5.494, 2.018], [1.007, 2.727, 2.753], [4.531, 3.645, 5.331], [0.441, 6.271, 6.568], [7.19, 3.606, 4.223], [9.419, 0.858, 1.891], [10.315, 5.507, 10.018], [0.697, 8.4, 1.519], [6.975, 7.0, 1.073], [4.397, 9.654, 4.145], [5.792, 8.363, 2.627], [9.533, 6.2, 1.568], [9.827, 4.354, 3.359], [1.541, 10.36, 2.26], [1.52, 9.017, 5.057], [5.344, 1.238, 4.061], [8.979, 1.423, 4.186], [4.45, 0.209, 9.497], [5.24, 6.787, 4.662]]}}, "structure_relaxed_by_dft": {"cubic_cell_side_angstrom": 10.412, "positions_angstrom": {"Al": [[5.338, 1.897, 8.489], [9.206, 6.128, 3.429], [3.23, 9.347, 9.081], [0.298, 2.643, 6.871], [1.975, 10.299, 6.125], [3.893, 3.968, 9.07], [9.567, 4.016, 9.121], [6.628, 5.101, 8.146], [3.361, 2.662, 6.22], [0.348, 7.018, 0.344], [0.682, 1.401, 1.706], [5.822, 10.153, 2.839], [8.803, 3.167, 4.274], [4.334, 7.893, 3.642], [5.946, 2.715, 4.881], [9.519, 0.147, 5.432], [2.687, 6.139, 1.975], [6.987, 6.673, 5.258], [1.777, 5.128, 7.038], [4.598, 5.444, 5.649], [9.431, 5.068, 6.589], [0.901, 8.753, 3.296], [7.133, 9.713, 9.317], [0.392, 7.662, 5.582]], "B": [[2.826, 6.53, 9.438], [8.382, 8.628, 6.911], [6.364, 7.212, 10.204], [6.776, 7.408, 2.307], [10.376, 1.262, 9.36], [6.307, 2.637, 1.024], [1.57, 9.416, 1.157], [4.29, 0.496, 4.565], [9.384, 5.155, 0.629], [8.947, 0.353, 3.175], [8.013, 0.78, 1.348], [4.895, 0.711, 0.263], [4.628, 4.437, 1.29], [7.014, 0.933, 6.919], [0.703, 4.029, 2.857], [9.795, 9.117, 8.942]], "O": [[2.257, 9.559, 0.073], [8.0, 0.318, 6.304], [6.078, 8.479, 9.803], [2.632, 9.872, 7.587], [7.332, 8.046, 6.356], [5.629, 3.722, 8.591], [2.78, 5.301, 8.673], [8.352, 4.819, 8.013], [0.67, 1.705, 0.004], [7.892, 0.098, 0.181], [6.141, 1.916, 6.491], [2.766, 7.633, 2.946], [9.634, 8.824, 6.295], [9.759, 9.757, 3.803], [3.315, 1.007, 5.403], [7.546, 6.96, 3.364], [9.463, 3.395, 5.881], [7.579, 10.35, 2.686], [3.749, 3.955, 0.36], [6.154, 5.54, 6.508], [1.826, 3.379, 6.219], [10.299, 10.356, 8.99], [3.668, 2.499, 7.977], [0.371, 4.244, 7.82], [8.607, 5.881, 5.227], [0.528, 0.948, 6.191], [7.362, 2.03, 1.556], [8.721, 4.021, 0.347], [2.163, 6.544, 0.284], [9.787, 2.207, 8.513], [6.632, 0.621, 8.227], [5.586, 1.931, 10.391], [1.502, 5.048, 2.541], [10.316, 8.0, 9.386], [8.446, 8.967, 8.316], [4.858, 0.217, 1.482], [0.083, 7.248, 3.908], [6.17, 6.148, 9.417], [3.422, 7.596, 8.952], [5.829, 3.791, 1.527], [3.032, 5.837, 6.098], [4.324, 5.547, 2.019], [1.014, 2.716, 2.739], [4.507, 3.643, 5.308], [0.432, 6.257, 6.573], [7.166, 3.62, 4.202], [9.415, 0.837, 1.884], [10.312, 5.438, 10.017], [0.681, 8.377, 1.495], [6.947, 6.979, 1.049], [4.398, 9.618, 4.162], [5.754, 8.331, 2.605], [9.487, 6.179, 1.569], [9.806, 4.344, 3.357], [1.56, 10.32, 2.256], [1.536, 8.973, 5.054], [5.323, 1.244, 4.023], [8.953, 1.415, 4.175], [4.436, 0.265, 9.462], [5.214, 6.771, 4.643]]}}, "run_times": ["melt and quench on the learned potential PET-MAD-S 1.6 (with VASP's single points, to correct its pressure), 6 runs (100 atoms): 4,888 to 7,010 s each on 4 vCPUs (AMD EPYC, Intel Xeon).", "r²SCAN+rVV10 relaxation in VASP, 6 runs (100 atoms): 176 to 552 s each on 16 vCPUs (AMD EPYC, Intel Xeon).", "r²SCAN response to a field in VASP, 4 runs (100 atoms): 821 to 1,133 s each on 16 vCPUs (AMD EPYC).", "r²SCAN+rVV10 force constants in VASP, 4 runs (100 atoms): 474 to 586 s each on 16 vCPUs (AMD EPYC).", "r²SCAN+rVV10 elastic constants in VASP, 6 runs (100 atoms): 623 to 1,196 s each on 16 vCPUs (AMD EPYC, Intel Xeon).", "HSE06 levels in VASP, 4 runs (100 atoms): 113 to 219 s each on 16 vCPUs (AMD EPYC).", "r²SCAN optical spectrum in VASP, 4 runs (100 atoms): 287 to 473 s each on 16 vCPUs (AMD EPYC, Intel Xeon)."]}